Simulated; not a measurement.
{"formula": "C4H12Cu3N20", "space_group": "P-1", "property": "electric field gradients and quadrupole couplings", "method": {"name": "r²SCAN+rVV10", "program": "dft", "known_error": "In our tests on 74 crystals, none a known magnet or with a U, 83 quadrupole couplings lay typically 10% from the measured ones, but small ones can be far off, and in four salts with nearly degenerate d orbitals Fe's Mössbauer splittings were mostly 1.6 to 3 times too large."}, "notes": ["The gradients are for atoms at rest. Vzz is the tensor's principal value of largest size. A coupling is the size of eQVzz/h, for the isotope's tabulated quadrupole moment Q (Stone, IAEA, INDC(NDS)-0833, 2021). A site's number counts its element's sites in the structure's order.", "The gradients are those of the magnetic state, whose order, uneven filling of the orbitals or slight distortion can give a site a gradient or an asymmetry that the structure's symmetry forbids. Where it makes a site's atoms differ, the largest is given. An NQR line leaves out the hyperfine field of that order, which would split it.", "Our tests had no ²H, and no ¹⁴N in a molecule. Where water or a CH₃, NH₃ or NH₄ group turns, a measured coupling is an average, and can be far smaller.", "The remaining notes are on the crystal's structure and ground state.", "r²SCAN makes azides too stable beside N₂. So an azide can seem stable though the real one would release energy by giving off N₂.", "Without a U, the gap in r²SCAN+rVV10 of a compound with moments on an open d shell can be several times too narrow.", "r²SCAN+rVV10 can choose the wrong magnetic order, or give one to a crystal that really has none."], "caution": "Some of these results are doubtful; see the notes after them.", "values": {"sites": {"Cu1": {"Vzz_1e21_V_per_m2": -9.1, "asymmetry": 0.24, "Vzz_axis": "at 78° to its shortest bond (to N)", "isotope": "63Cu", "quadrupole_coupling_size_MHz": 48.4, "highest_NQR_line_MHz": 24.4}, "Cu2": {"Vzz_1e21_V_per_m2": -10.4, "asymmetry": 0.21, "Vzz_axis": "at 85° to its shortest bond (to N)", "isotope": "63Cu", "quadrupole_coupling_size_MHz": 55.3, "highest_NQR_line_MHz": 27.8}, "Cu3": {"Vzz_1e21_V_per_m2": -10.4, "asymmetry": 0.17, "Vzz_axis": "at 85° to its shortest bond (to N)", "isotope": "63Cu", "quadrupole_coupling_size_MHz": 55.1, "highest_NQR_line_MHz": 27.7}, "C1": {"Vzz_1e21_V_per_m2": 2.77, "asymmetry": 0.23}, "C2": {"Vzz_1e21_V_per_m2": 3.2, "asymmetry": 0.02}, "C3": {"Vzz_1e21_V_per_m2": 2.73, "asymmetry": 0.28}, "C4": {"Vzz_1e21_V_per_m2": 3.12, "asymmetry": 0.07}, "N1": {"Vzz_1e21_V_per_m2": -6.1, "asymmetry": 0.25, "isotope": "14N", "quadrupole_coupling_size_MHz": 3.02, "highest_NQR_line_MHz": 2.45}, "N2": {"Vzz_1e21_V_per_m2": 7.19, "asymmetry": 0.46, "isotope": "14N", "quadrupole_coupling_size_MHz": 3.55, "highest_NQR_line_MHz": 3.08}, "N3": {"Vzz_1e21_V_per_m2": -0.6, "asymmetry": 0.52, "isotope": "14N", "quadrupole_coupling_size_MHz": 0.298, "highest_NQR_line_MHz": 0.262}, "N4": {"Vzz_1e21_V_per_m2": -3.37, "asymmetry": 0.11, "isotope": "14N", "quadrupole_coupling_size_MHz": 1.67, "highest_NQR_line_MHz": 1.3}, "N5": {"Vzz_1e21_V_per_m2": -0.54, "asymmetry": 0.39, "isotope": "14N", "quadrupole_coupling_size_MHz": 0.269, "highest_NQR_line_MHz": 0.228}, "N6": {"Vzz_1e21_V_per_m2": 6.6, "asymmetry": 0.38, "isotope": "14N", "quadrupole_coupling_size_MHz": 3.26, "highest_NQR_line_MHz": 2.76}, "N7": {"Vzz_1e21_V_per_m2": 6.53, "asymmetry": 0.52, "isotope": "14N", "quadrupole_coupling_size_MHz": 3.23, "highest_NQR_line_MHz": 2.84}, "N8": {"Vzz_1e21_V_per_m2": 3.38, "asymmetry": 0.7, "isotope": "14N", "quadrupole_coupling_size_MHz": 1.67, "highest_NQR_line_MHz": 1.55}, "N9": {"Vzz_1e21_V_per_m2": 7.47, "asymmetry": 0.55, "isotope": "14N", "quadrupole_coupling_size_MHz": 3.69, "highest_NQR_line_MHz": 3.28}, "N10": {"Vzz_1e21_V_per_m2": -3.44, "asymmetry": 0.73, "isotope": "14N", "quadrupole_coupling_size_MHz": 1.7, "highest_NQR_line_MHz": 1.58}, "N11": {"Vzz_1e21_V_per_m2": -0.8, "asymmetry": 0.43, "isotope": "14N", "quadrupole_coupling_size_MHz": 0.393, "highest_NQR_line_MHz": 0.337}, "N12": {"Vzz_1e21_V_per_m2": -5.87, "asymmetry": 0.43, "isotope": "14N", "quadrupole_coupling_size_MHz": 2.9, "highest_NQR_line_MHz": 2.49}, "N13": {"Vzz_1e21_V_per_m2": -0.56, "asymmetry": 0.59, "isotope": "14N", "quadrupole_coupling_size_MHz": 0.274, "highest_NQR_line_MHz": 0.247}, "N14": {"Vzz_1e21_V_per_m2": -2.25, "asymmetry": 0.44, "isotope": "14N", "quadrupole_coupling_size_MHz": 1.11, "highest_NQR_line_MHz": 0.96}, "N15": {"Vzz_1e21_V_per_m2": 6.6, "asymmetry": 0.4, "isotope": "14N", "quadrupole_coupling_size_MHz": 3.26, "highest_NQR_line_MHz": 2.77}, "N16": {"Vzz_1e21_V_per_m2": -0.83, "asymmetry": 0.39, "isotope": "14N", "quadrupole_coupling_size_MHz": 0.412, "highest_NQR_line_MHz": 0.349}, "N17": {"Vzz_1e21_V_per_m2": -2.86, "asymmetry": 0.62, "isotope": "14N", "quadrupole_coupling_size_MHz": 1.41, "highest_NQR_line_MHz": 1.28}, "N18": {"Vzz_1e21_V_per_m2": 3.08, "asymmetry": 0.92, "isotope": "14N", "quadrupole_coupling_size_MHz": 1.52, "highest_NQR_line_MHz": 1.49}, "N19": {"Vzz_1e21_V_per_m2": 5.25, "asymmetry": 0.44, "isotope": "14N", "quadrupole_coupling_size_MHz": 2.6, "highest_NQR_line_MHz": 2.23}, "N20": {"Vzz_1e21_V_per_m2": -0.69, "asymmetry": 0.66, "isotope": "14N", "quadrupole_coupling_size_MHz": 0.342, "highest_NQR_line_MHz": 0.313}, "H1": {"Vzz_1e21_V_per_m2": 3.25, "asymmetry": 0.1, "isotope": "2H", "quadrupole_coupling_size_MHz": 0.225, "highest_NQR_line_MHz": 0.174}, "H2": {"Vzz_1e21_V_per_m2": 2.71, "asymmetry": 0.06, "isotope": "2H", "quadrupole_coupling_size_MHz": 0.187, "highest_NQR_line_MHz": 0.143}, "H3": {"Vzz_1e21_V_per_m2": 2.69, "asymmetry": 0.05, "isotope": "2H", "quadrupole_coupling_size_MHz": 0.186, "highest_NQR_line_MHz": 0.142}, "H4": {"Vzz_1e21_V_per_m2": 2.75, "asymmetry": 0.07, "isotope": "2H", "quadrupole_coupling_size_MHz": 0.19, "highest_NQR_line_MHz": 0.146}, "H5": {"Vzz_1e21_V_per_m2": 2.69, "asymmetry": 0.08, "isotope": "2H", "quadrupole_coupling_size_MHz": 0.186, "highest_NQR_line_MHz": 0.143}, "H6": {"Vzz_1e21_V_per_m2": 2.8, "asymmetry": 0.07, "isotope": "2H", "quadrupole_coupling_size_MHz": 0.193, "highest_NQR_line_MHz": 0.149}, "H7": {"Vzz_1e21_V_per_m2": 2.8, "asymmetry": 0.06, "isotope": "2H", "quadrupole_coupling_size_MHz": 0.194, "highest_NQR_line_MHz": 0.148}, "H8": {"Vzz_1e21_V_per_m2": 2.7, "asymmetry": 0.06, "isotope": "2H", "quadrupole_coupling_size_MHz": 0.187, "highest_NQR_line_MHz": 0.143}, "H9": {"Vzz_1e21_V_per_m2": 2.73, "asymmetry": 0.06, "isotope": "2H", "quadrupole_coupling_size_MHz": 0.189, "highest_NQR_line_MHz": 0.144}, "H10": {"Vzz_1e21_V_per_m2": 3.13, "asymmetry": 0.12, "isotope": "2H", "quadrupole_coupling_size_MHz": 0.216, "highest_NQR_line_MHz": 0.169}, "H11": {"Vzz_1e21_V_per_m2": 2.68, "asymmetry": 0.06, "isotope": "2H", "quadrupole_coupling_size_MHz": 0.185, "highest_NQR_line_MHz": 0.142}, "H12": {"Vzz_1e21_V_per_m2": 2.67, "asymmetry": 0.07, "isotope": "2H", "quadrupole_coupling_size_MHz": 0.185, "highest_NQR_line_MHz": 0.142}}}, "structure": {"cell": {"a": 8.272, "b": 10.148, "c": 10.852, "alpha": 99.62, "beta": 101.45, "gamma": 111.11}, "sites": [["Cu", "2i", 0.0531, 0.2165, 0.2011], ["Cu", "2i", 0.1112, 0.8976, 0.5722], ["Cu", "2i", 0.2703, 0.0758, 0.3841], ["C", "2i", 0.1022, 0.5126, 0.2183], ["C", "2i", 0.2186, 0.6531, 0.8541], ["C", "2i", 0.2848, 0.5165, 0.2809], ["C", "2i", 0.3462, 0.3841, 0.0985], ["N", "2i", 0.038, 0.6219, 0.7718], ["N", "2i", 0.0517, 0.9113, 0.3887], ["N", "2i", 0.0654, 0.1802, 0.704], ["N", "2i", 0.075, 0.8608, 0.0231], ["N", "2i", 0.12, 0.9637, 0.1073], ["N", "2i", 0.136, 0.2384, 0.4378], ["N", "2i", 0.1703, 0.0708, 0.1955], ["N", "2i", 0.1786, 0.265, 0.791], ["N", "2i", 0.1642, 0.9248, 0.7642], ["N", "2i", 0.1994, 0.7108, 0.5346], ["N", "2i", 0.2213, 0.3453, 0.5277], ["N", "2i", 0.2935, 0.3787, 0.2197], ["N", "2i", 0.2981, 0.0141, 0.8471], ["N", "2i", 0.3073, 0.4494, 0.611], ["N", "2i", 0.3384, 0.0648, 0.574], ["N", "2i", 0.3539, 0.7392, 0.5665], ["N", "2i", 0.3684, 0.8762, 0.2956], ["N", "2i", 0.4241, 0.0978, 0.9262], ["N", "2i", 0.4927, 0.2421, 0.4008], ["N", "2i", 0.4883, 0.0945, 0.6407], ["H", "2i", 0.0434, 0.6101, 0.6774], ["H", "2i", 0.0843, 0.5076, 0.1148], ["H", "2i", 0.0872, 0.6102, 0.2645], ["H", "2i", 0.2238, 0.6854, 0.9563], ["H", "2i", 0.2494, 0.5568, 0.8355], ["H", "2i", 0.2451, 0.3974, 0.0267], ["H", "2i", 0.3192, 0.7435, 0.8329], ["H", "2i", 0.3026, 0.5243, 0.3846], ["H", "2i", 0.3552, 0.2819, 0.0587], ["H", "2i", 0.3869, 0.3598, 0.2831], ["H", "2i", 0.3945, 0.6106, 0.2709], ["H", "2i", 0.477, 0.4756, 0.1176]], "relaxed_in": "r²SCAN+rVV10", "starting_structure": "a measured one from the Crystallography Open Database"}, "ground_state": {"method": "r²SCAN+rVV10", "program": "dft", "energy_above_hull_meV_per_atom": 400, "magnetic_order": "antiferromagnetic"}, "notes_on_the_results": {"notes": ["By Löwdin's projections, Cu1's d orbitals hold 9.36 electrons, and dxy + dx²−y² − (dxz + dyz)/2 − dz² is −0.49, with z along the axis of Vzz; Cu2's d orbitals hold 9.36 electrons, and dxy + dx²−y² − (dxz + dyz)/2 − dz² is −0.48, with z along the axis of Vzz; Cu3's d orbitals hold 9.37 electrons, and dxy + dx²−y² − (dxz + dyz)/2 − dz² is −0.48, with z along the axis of Vzz. These counts move charge from anions to cations, so they compare only between sites with like neighbours, and to about 0.03 electron. A positive imbalance makes Vzz more positive, but uneven p orbitals, which aren't counted, often outweigh it.", "Where the asymmetry is near 1, Vzz's sign and axis say little.", "The remaining notes are on the crystal's structure and ground state.", "The crystal's relaxation moved far from the starting structure.", "Its volume ends 7% smaller than in the measured structure from which it began. The calculation leaves out thermal and zero-point expansion."]}, "run_times": {"this_property": ["r²SCAN+rVV10 single point with electric field gradients (156 atoms, 30 k-points, spin-polarised): 21 min on 16 vCPUs (Intel Xeon).", "r²SCAN+rVV10 single point (156 atoms, 30 k-points, spin-polarised): 15 min on 16 vCPUs (AMD EPYC).", "Together these used 9.6 vCPU-hours."]}}